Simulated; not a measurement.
{"formula": "K4PaO5", "space_group": "P-1", "property": "refractive index and optical absorption", "method": {"name": "r²SCAN by independent particles, moved to HSE06's gap, without excitons, local fields, phonons or spin–orbit coupling", "program": "dft", "known_error": "We have no test on magnets, and in our tests on 54 other crystals with direct gaps over 1.2 eV, it missed the refractive index measured below the gap by 3% on average."}, "notes": ["The onsets share the error of HSE06's gap. We have no test on such magnets, and in our tests on 44 magnetic insulators of 3d metals HSE06 missed the measured gap by 0.7 eV on average.", "Coordinates of k are in the reciprocal axes of the conventional cell.", "The remaining notes are on the crystal's structure and ground state.", "Few compounds of Pa have been made, so a missing competing phase is likelier than usual.", "By the formula's charges, its anions' p bands have holes, which r²SCAN tends to spread too far. A real crystal would probably trap those, on single anions or between two, and so have a wider gap.", "r²SCAN can choose the wrong magnetic order, or give one to a crystal that really has none."], "caution": "Some of these results are doubtful; see the notes after them.", "values": {"refractive_index_at_long_wavelengths": 2.08, "electronic_permittivity": 4.31, "refractive_index_at_589_nm": 1.92, "refractive_index_at_589_nm_by_polarisation": {"at 51° from a": 1.52, "at 45° from c": 1.67, "at 44° from b": 2.44}, "birefringence_at_long_wavelengths": 0.2, "birefringence_at_589_nm": 0.914, "abbe_number": null, "onset_of_direct_absorption_at_1_per_μm_eV": 1.08, "onset_above_band_gap_eV": 0.04, "onset_of_direct_absorption_at_10_per_μm_eV": 1.42, "direct_absorption_at_589_nm_per_μm": 1.6, "efficiency_of_an_ideal_solar_cell_0.5_μm_thick_by_direct_absorption_percent": 29.0}, "structure": {"cell": {"a": 6.543, "b": 6.469, "c": 9.821, "alpha": 108.97, "beta": 101.23, "gamma": 102.45}, "sites": [["K", "1a", 0, 0, 0], ["K", "1f", 0.5, 0, 0.5], ["K", "2i", -0.0019, 0.3882, 0.8006], ["K", "2i", 0.0193, 0.7994, 0.5954], ["K", "2i", 0.4997, 0.8001, 0.0955], ["Pa", "2i", 0.4944, 0.4036, 0.3019], ["O", "2i", 0.2853, 0.4057, 0.105], ["O", "2i", 0.2854, 0.0837, 0.2641], ["O", "2i", 0.2942, 0.2768, 0.6571], ["O", "2i", 0.296, 0.7467, 0.8102], ["O", "2i", 0.315, 0.5692, 0.4634]], "relaxed_in": "r²SCAN", "starting_structure": "a guess, made by putting other elements into another crystal's structure, and relaxing or resizing it with learned potentials"}, "ground_state": {"method": "r²SCAN", "program": "dft", "energy_above_hull_meV_per_atom": 52, "magnetic_order": "ferromagnetic", "kind_of_order_is_decided_in_this_method": false}, "notes_on_the_results": {"notes": ["Every transition is moved up by 0.85 eV, which makes the least direct gap 1.08 eV, as in HSE06. The band gap in HSE06 is 1.04 eV, and without phonons nothing is absorbed between the two.", "The transition across r²SCAN's least direct gap, at a point near k = (0.14, −0.44, 0.14), is forbidden or nearly so: its Kane energy 2|p|²/m is under 0.01 eV. No transition at that point up to 3.0 eV higher has a mean Kane energy of 1 eV.", "Up to 8 eV, the mean ε₂, smoothed by 0.1 eV, has peaks of 3.4 at 1.5 eV, 1.9 at 2.8 eV, 3.1 at 3.6 eV and 1.5 at 5.8 eV.", "Light of 589 nm lies above the direct gap, so the index there is the real part of a complex one, which we haven't tested and which can change fast with the wavelength. The mean index rises by 0.2765 from 656 to 486 nm, for an Abbe number of 3.3, which doesn't count, since the crystal absorbs at or near those wavelengths.", "Sunlight (AM1.5G) offers 46.1 mA/cm² above the band gap of 1.04 eV, of which a film 500 nm thick on a mirror, with no reflection at its front, absorbs 42.1. With only the radiative loss of a perfect absorber with that gap, a film's efficiency would be 29.0%. That is as uncertain as the absorption near the edge.", "The shift exceeds the gap that it corrects, so the strength of the absorption near the edge is uncertain. Where that absorption is strong, the index is uncertain too, even at long wavelengths. In a magnet one shift for all transitions is crude, and those within an ion's own shell, which colour many such crystals, are missing. If p, d or f levels of Pa form a band edge, spin–orbit coupling mixes them, which can brighten a weak or forbidden transition, though not one that parity forbids. r²SCAN misplaces the f levels of Pa, so the transitions from or to them are unreliable.", "The remaining notes are on the crystal's structure and ground state.", "The magnetic order is undecided, since the lowest states are too close to rank with confidence."]}, "run_times": {"this_property": ["HSE06 single point with band energies (20 atoms, 24 k-points, bands at 7 k-points, spin-polarised): 16 min on 16 vCPUs (Intel Xeon).", "r²SCAN single point with independent-particle optics, 2 runs (20 atoms, 120 k-points, spin-polarised): 96 s (1 k-point for the optics, 49 empty bands) and 46 min (97 empty bands, k·p interpolation between the k-points) on 16 vCPUs (Intel Xeon).", "Together these used 17 vCPU-hours."]}}